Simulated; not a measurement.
{"formula": "TaRh2", "space_group": "Pnma", "property": "vacancy", "of": {"defect": "Ta vacancy", "charge": 0}, "method": {"name": "r²SCAN supercell, relaxed in a fixed cell", "program": "dft", "known_error": "In 25 pure metals the vacancy's energy was 0.3 eV from the measured one on average and up to 1.1 eV off; no alloy or metallic compound was checked, and of magnetic compounds only two oxides, whose O vacancies were 0.3 and 0.9 eV too high."}, "notes": ["It is in a supercell of 48 atoms that repeats every 9.7 Å.", "In the compound the chemical potential of Ta is at most its element's, and wherever it is lower, the vacancy costs less by as much.", "The values leave out spin–orbit coupling."], "caution": "The crystal's structure or ground state is in some doubt; see the notes after the results.", "values": {"formation_energy_with_its_atom_put_in_its_element_eV": 3.27, "the_same_with_no_atom_moved_eV": 3.56, "element_as": "bcc Ta (space group Im-3m)", "change_of_net_moment_muB": 0.0}, "structure": {"cell": {"a": 5.38, "b": 4.19, "c": 8.043}, "sites": [["Ta", "4c", 0.1756, 0.25, 0.1078], ["Rh", "4c", 0.0604, 0.25, 0.7822], ["Rh", "4c", 0.1588, 0.25, 0.4344]], "relaxed_in": "r²SCAN", "starting_structure": "a calculated one from the Materials Project"}, "ground_state": {"method": "r²SCAN", "program": "dft", "energy_above_hull_meV_per_atom": 12, "magnetic_order": "none"}, "notes_on_the_results": {"notes": ["Relaxing moves the nearest atoms: 10 Rh by between 0.09 Å inwards and 0.05 Å outwards.", "A learned potential (PET-OMat) gave DFT its first guess, and found no other low minimum by pushing the atoms around this vacancy.", "The remaining notes are on the crystal's structure and ground state.", "The crystal lies 12 meV per atom above another structure of this formula, one from our own calculations in space group I4_1/amd."]}, "run_times": {"this_property": ["The learned potential PET-OMat, relaxations of a supercell with a vacancy (47 atoms, 1 defect position): 19 s on 16 vCPUs (Intel Xeon).", "r²SCAN relaxation in a fixed cell, 2 runs (3×3×3 k-mesh, 5 steps): 51 s (48 atoms) and 55 s (47 atoms) on 16 vCPUs (AMD EPYC).", "r²SCAN single point, 5 runs: from 16 s (12 atoms, 864 k-points) to 3.1 min (47 atoms, 6×6×6 k-mesh) on 16 vCPUs (AMD EPYC), summing to 6.3 min.", "r²SCAN single point (12 atoms, 108 k-points): 12 s on 4 vCPUs (AMD EPYC).", "Together these used 2.2 vCPU-hours.", "Its runs, timed or not, include those on the perfect crystal, but not any shared ones behind its element's energy."]}}